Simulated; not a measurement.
{"formula": "C6H8Cl2N2Pt", "space_group": "P2/c", "property": "electric field gradients and quadrupole couplings", "method": {"name": "r²SCAN+rVV10", "program": "dft", "known_error": "In our tests on 74 crystals, 83 quadrupole couplings of various elements lay typically 10% from the measured ones, and within 25% four times in five, though small ones can be far off."}, "notes": ["The gradients are for atoms at rest. Vzz is the tensor's principal value of largest size. A coupling is the size of eQVzz/h, for the isotope's tabulated quadrupole moment Q (Stone, IAEA, INDC(NDS)-0833, 2021). A site's number counts its element's sites in the structure's order.", "Spin–orbit coupling is left out, which can move the gradients at and beside Pt. In our tests it moved some heavy elements' by next to nothing, and Bi's in Bi₂Se₃ by over half.", "Our tests had no ²H, and no ¹⁴N in a molecule. Where water or a CH₃, NH₃ or NH₄ group turns, a measured coupling is an average, and can be far smaller."], "caution": "Some of these results are doubtful; see the notes after them.", "values": {"sites": {"N": {"Vzz_1e21_V_per_m2": -3.33, "asymmetry": 0.88, "isotope": "14N", "quadrupole_coupling_size_MHz": 1.64, "highest_NQR_line_MHz": 1.6}, "H1": {"Vzz_1e21_V_per_m2": 2.82, "asymmetry": 0.06, "isotope": "2H", "quadrupole_coupling_size_MHz": 0.195, "highest_NQR_line_MHz": 0.149}, "H2": {"Vzz_1e21_V_per_m2": 3.08, "asymmetry": 0.06, "isotope": "2H", "quadrupole_coupling_size_MHz": 0.213, "highest_NQR_line_MHz": 0.163}, "H3": {"Vzz_1e21_V_per_m2": 3.17, "asymmetry": 0.06, "isotope": "2H", "quadrupole_coupling_size_MHz": 0.219, "highest_NQR_line_MHz": 0.168}, "H4": {"Vzz_1e21_V_per_m2": 2.86, "asymmetry": 0.07, "isotope": "2H", "quadrupole_coupling_size_MHz": 0.198, "highest_NQR_line_MHz": 0.152}, "Pt": {"Vzz_1e21_V_per_m2": null}, "C1": {"Vzz_1e21_V_per_m2": -2.82, "asymmetry": 0.36}, "C2": {"Vzz_1e21_V_per_m2": 3.08, "asymmetry": 0.09}, "C3": {"Vzz_1e21_V_per_m2": 2.47, "asymmetry": 0.3}, "Cl": {"Vzz_1e21_V_per_m2": 17.3, "asymmetry": 0.19, "Vzz_axis": "towards a neighbouring Pt", "isotope": "35Cl", "quadrupole_coupling_size_MHz": 34.3, "highest_NQR_line_MHz": 17.2}}}, "structure": {"cell": {"a": 6.931, "b": 10.391, "c": 6.559, "beta": 115.76}, "sites": [["N", "4g", 0.2156, 0.1395, 0.3195], ["H", "4g", 0.1942, 0.415, 0.8155], ["H", "4g", 0.2841, 0.1328, 0.209], ["H", "4g", 0.3357, 0.1323, 0.4804], ["H", "4g", 0.3948, 0.3768, 0.3852], ["Pt", "2e", 0, 0.9944, 0.25], ["C", "4g", 0.1097, 0.2637, 0.2875], ["C", "4g", 0.1107, 0.4939, 0.2881], ["C", "4g", 0.2222, 0.3787, 0.3263], ["Cl", "4g", 0.2706, 0.1591, 0.8481]], "relaxed_in": "r²SCAN+rVV10", "starting_structure": "a measured one from the Crystallography Open Database"}, "ground_state": {"method": "r²SCAN+rVV10", "program": "dft", "energy_above_hull_meV_per_atom": 213, "magnetic_order": "none"}, "notes_on_the_results": {"notes": ["In 10²¹ V/m², Vzz comes out as −9.05 (asymmetry 0.24) at Pt. That isn't given as a value, since it's what is left of large parts that cancel, on which our codes have disagreed.", "By Löwdin's projections, Cl's p orbital along the axis of Vzz holds 1.66 electrons, and the two across it 1.94 each on average. These counts move charge from anions to cations, so they compare only between sites with like neighbours, and to about 0.03 electron. In our tests such counts followed large changes of a gradient, but not always those of about 10%.", "Where the asymmetry is near 1, Vzz's sign and axis say little.", "The remaining notes are on the crystal's structure and ground state.", "In our tests on crystals of molecules, so narrow a gap in r²SCAN+rVV10 was typically 25 to 40% narrower than HSE06's."]}, "run_times": {"this_property": ["r²SCAN+rVV10 single point with electric field gradients (38 atoms, 96 k-points): 21 s on 16 vCPUs (Intel Xeon).", "r²SCAN+rVV10 single point (38 atoms, 96 k-points): 30 s on 16 vCPUs (Intel Xeon).", "Together these used 14 vCPU-minutes."]}}